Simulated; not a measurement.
{"formula": "TlHgAuS2", "space_group": "P2/c", "property": "Bader charges", "method": {"name": "r²SCAN+rVV10, with Bader's analysis of the density", "program": "our DFT code", "known_error": "In our tests on over 100 crystals, our DFT code's and VASP's mean charges of an element differed by 0.01 e in the median, and by about 0.3 e at most, in perchlorates, where our DFT code's match a calculation with all the electrons."}, "notes": ["A Bader charge is not an oxidation state: in a salt it's usually smaller, and in an alloy it also counts how the atoms share the space.", "Our own script averages the atoms' charges, and gives any maximum of the density on a bond between two like atoms of a non-metal or metalloid to those atoms.", "The values leave out spin–orbit coupling.", "The remaining notes are on the crystal's structure and ground state.", "Without spin–orbit coupling, a narrow gap in r²SCAN+rVV10 of a compound of Sb, Te, Hg or Tl can be too wide as well as too narrow.", "With spin–orbit coupling a gap in r²SCAN+rVV10 is usually too narrow, so it needn't be nearer the real one than the gap without."], "caution": "The crystal's structure or ground state is in some doubt; see the notes after the results.", "structure": {"cell": {"a": 6.13, "b": 5.783, "c": 7.38, "beta": 106.09}, "sites": [["Tl", "2e", 0, 0.3345, 0.25], ["Hg", "2f", 0.5, 0.9605, 0.25], ["Au", "2b", 0.5, 0.5, 0], ["S", "4g", 0.2491, 0.1921, 0.954]], "relaxed_in": "r²SCAN+rVV10", "starting_structure": "a calculated one from the Alexandria database"}, "values": {"mean_charges_e": {"Tl": 0.64, "Hg": 0.55, "Au": 0.02, "S": -0.6}, "mean_basin_volumes_Å3": {"Tl": 28.7, "Hg": 22.4, "Au": 25.7, "S": 24.4}}, "ground_state": {"method": "r²SCAN+rVV10", "program": "our DFT code", "energy_above_hull_meV_per_atom": 63, "magnetic_order": "none"}, "notes_on_the_results": {"notes": ["The remaining notes are on the crystal's structure and ground state.", "The crystal's relaxation moved far from the starting structure."]}, "run_times": {"this_property": ["Our DFT code, r²SCAN+rVV10 single point with Bader charges (10 atoms, 160 k-points): 14 s on 16 vCPUs (Intel Xeon)."]}}